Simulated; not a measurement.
{"film": "amorphous In–Ga–Zn oxide (In:Ga:Zn = 4:1:1)", "defect": "an oxygen vacancy", "method": "Plane-wave PAW DFT in VASP 6.6.1, with the potentials In_d, Ga_d_GW, Zn, O and H, at 450 eV, in a periodic amorphous cell of about 72 metal atoms, made self-consistent at the one k-point (¼, ¼, ¼). Each run begins with a rough one in PBEsol, which in a charged cell gives a BRMIX warning, as it starts from neutral atoms. Every run is a single point at a structure that r²SCAN relaxed in our DFT code, in a cell that a learned potential had quenched. A defect's structure is a minimum from a search about one site. It needn't be the lowest there, nor its charge the stable one. The cell has one defect for about 100 O, and a uniform background cancels any charge. Its O are matched to the perfect film's by the least movement, which also names any vacant site, and a distance from the defect is from the nearest of that site and its H. r²SCAN and LAK are meta-GGAs, and HSE06 is a screened hybrid. A quadrupole coupling, as NMR sees it, is C_Q = eQV_zz/h, where V_zz is the largest principal value in size of the electric field gradient at the nucleus, with the atoms at rest and no spin. η is that tensor's asymmetry, from 0 to 1, and near 1 the sign of C_Q means little. Q is 2.85783 for ²H, −25.58 for ¹⁷O, 772 for ¹¹⁵In, 107 for ⁷¹Ga and 122 for ⁶⁷Zn, in mb (Pyykkö, Mol. Phys. 116, 1328, 2018), the last good to 8%. The cores are frozen, so their polarisation is left out. The atoms described are any H, any hydroxyl's O, the nearest metal to any H on metal and, where electrons are trapped, the nearby metal or pair of metals whose spheres gain most s electrons in r²SCAN. Beside an H, those must also match the metals that hold the electrons in our DFT code. If that leaves no O or no metal, the most changed one is added, which is that within 4 Å whose 1s level the defect moves most, up or down. In, Ga and Zn count as bonded to O within 2.65, 2.35 and 2.5 Å, and to H within 2.45, 2.2 and 2.25, and H to O within 1.3.", "film's_making": "The film is modelled by 7 cubic, periodic and stoichiometric cells of 174 atoms, with no surface and no hydrogen of their own. A learned potential cooled each from a melt, at 10 K/ps from 1,900 to 700 K, at no pressure. 1 more of this film's cells was dropped for beginning to crystallise. r²SCAN relaxed the cells to zero pressure, though a cube keeps a shear stress of about 1 GPa, and aged them: it put a vacancy (neutral, and +2) or a proton at each O, or a hydride beside each metal atom, relaxed, undid that and relaxed again, and kept any form that was over 0.04 eV lower with no O–O or metal–metal bond. A wider search can still find lower ones. A sputtered or ALD film isn't made so, and its structure may differ.", "known_errors": "Against PySCF's r²SCAN with all electrons in 11 small molecules, the gradients at In, Ga and Zn were on average 10 to 12% too small with the usual potentials, and 2 to 4% with semicore ones, which free the next s and p shells. With either they were about 4% too small at O, and 3% too large at H. In four cells of amorphous InGaZnO₄, semicore potentials raised In's by 10%, Ga's by 9% and Zn's by 4%. No value here is corrected for that. In five defects' cells with the usual potentials, a cutoff of 600 eV or four k-points moved an element's in r²SCAN by under 1% on average. No larger cell was tried, and no second code has repeated a film.", "lab_check": "Against seven measured couplings of Zn, Ga and O in crystalline oxides and hydroxides, r²SCAN's median miss was 20%, which misses our bar of 15%, LAK's 20% and HSE06's 18%. r²SCAN's were 20 to 26% too small at three Ga, 43% at the one Zn, and up to 17% too large at three O. With semicore potentials, which we tried afterwards, its median miss was 18%. We found none at In or H, or in a film.", "series": "Quadrupole couplings: oxygen vacancies in amorphous In–Ga–Zn oxide (In:Ga:Zn = 4:1:1)", "cell": {"name": "cell 7, site 106", "atoms_with_no_defect": "In48 Ga12 Zn12 O102", "side_Å": 13.24, "film's_density_g/cm³": 6.37}, "charge": "0", "metals_about_the_vacant_site_in_the_perfect_film": "In3", "atoms_within_4_Å_of_the_defect_or_described_below,_by_their_numbers_in_this_cell,_xyz_in_Å": "the vacant site: 0.00 0.00 0.00; In 16: -1.14 0.16 0.91; In 19: 1.05 1.62 1.19; O 72: -2.72 -0.30 -0.40; In 18: 0.04 -1.96 -1.98; O 113: -1.76 -1.56 1.89; O 156: 1.63 2.84 -0.34; O 93: 3.01 0.44 1.32; O 122: 0.48 -0.46 3.32; O 132: -0.49 2.43 -2.46; O 96: -1.39 -0.84 -3.11; O 135: -1.31 -3.21 -0.83; O 74: -2.70 1.15 2.10; O 98: 1.83 -1.23 -2.86; O 115: -0.52 3.27 1.83; In 27: -2.94 -2.36 0.38; O 79: 0.80 -3.49 1.62; In 43: -0.31 -2.41 3.11; Ga 51: 0.40 3.68 -1.41", "about_this_form": ["The film doesn't go back once this defect is undone, so its changes include a lasting rearrangement."], "nuclei": [{"nucleus": "¹⁷O of atom 74", "is": "the most changed O within 4 Å", "neighbours_(and_how_many_O_each_metal_has)": "Zn at 1.97 Å (5 O), Ga at 1.97 Å (4 O), In at 2.19 Å (3 O), In at 2.22 Å (6 O)", "from_the_defect_Å": 3.6, "in_the_perfect_film": "Zn at 2.02 Å (5 O), Zn at 2.03 Å (5 O), In at 2.11 Å (5 O), In at 2.26 Å (6 O)", "moved_from_there_Å": 0.86, "in_the_perfect_film_in_r²SCAN": {"C_Q_MHz": 3.07, "η": 0.28}, "C_Q_MHz": {"r²SCAN": 2.1, "LAK": 2.04, "HSE06": 2.08}, "η": {"r²SCAN": 0.79, "LAK": 0.81, "HSE06": 0.77}}, {"nucleus": "¹¹⁵In of atom 16", "is": "a metal with a share of the trapped electrons", "neighbours": "O at 2.07, 2.10 and 2.19 Å; nearest metal In at 2.66 Å", "from_the_defect_Å": 1.47, "in_the_perfect_film": "O at 2.09, 2.13, 2.17, 2.19, 2.21 and 2.26 Å; nearest metal Ga at 2.99 Å", "moved_from_there_Å": 0.85, "s_electrons_gained_in_r²SCAN": 0.2, "in_the_perfect_film_in_r²SCAN": {"C_Q_MHz": 139, "η": 0.6}, "C_Q_MHz": {"r²SCAN": -451, "LAK": -460, "HSE06": -479}, "η": {"r²SCAN": 0.3, "LAK": 0.29, "HSE06": 0.29}}, {"nucleus": "¹¹⁵In of atom 19", "is": "a metal with a share of the trapped electrons", "neighbours": "O at 2.04, 2.10, 2.29 and 2.36 Å; nearest metal In at 2.66 Å", "from_the_defect_Å": 2.27, "in_the_perfect_film": "O at 2.08, 2.09, 2.13, 2.16 and 2.22 Å; nearest metal In at 3.01 Å", "moved_from_there_Å": 0.38, "s_electrons_gained_in_r²SCAN": 0.1, "in_the_perfect_film_in_r²SCAN": {"C_Q_MHz": -163, "η": 0.74}, "C_Q_MHz": {"r²SCAN": 261, "LAK": 265, "HSE06": 272}, "η": {"r²SCAN": 0.5, "LAK": 0.55, "HSE06": 0.53}}], "other_atoms_within_4_Å": {"columns": "the atom (and its neighbours), its distance from the defect in Å, C_Q in MHz in the perfect film in r²SCAN, the same here in r²SCAN, LAK and HSE06, and η here in r²SCAN", "rows": ["O 72 (In4) 2.76 1.65 -2.15 -1.97 -2.26 0.91", "In 18 (5 O, was 6 O) 2.79 136 252 249 274 0.14", "O 113 (In3Zn) 3.01 2.58 2.01 1.76 2.24 0.07", "O 156 (In2Ga) 3.29 5.60 5.61 5.11 5.88 0.12", "O 93 (In3Ga) 3.32 3.22 -3.13 -2.91 -3.28 0.25", "O 122 (In3) 3.38 -2.46 2.17 2.03 2.36 0.83", "O 132 (In2Ga) 3.49 4.18 3.98 3.62 4.24 0.62", "O 96 (In4, was In3) 3.51 5.68 3.04 2.88 3.17 0.47", "O 135 (In4) 3.57 1.60 -1.52 -1.49 -1.51 0.35", "O 98 (In3) 3.61 5.35 5.20 4.89 5.43 0.88", "O 115 (In2GaZn) 3.78 2.84 -2.98 -2.88 -3.14 0.78", "In 27 (6 O) 3.79 138 191 190 202 0.93", "O 79 (In3) 3.93 5.63 5.52 5.08 5.82 0.37", "In 43 (6 O) 3.95 170 -96 -95 -102 0.64", "Ga 51 (4 O) 3.96 12.3 -16.5 -16.4 -17.2 0.47"]}, "run_times": ["r²SCAN ground state, with core levels and field gradients, in VASP, 2 runs (173 to 174 atoms): 529 to 815 s each on 16 vCPUs (AMD EPYC, Intel Xeon).", "LAK ground state, with core levels and field gradients, in VASP (173 atoms): 621 s on 16 vCPUs (Intel Xeon).", "HSE06 ground state, with core levels and field gradients, in VASP (173 atoms): 3,099 s on 16 vCPUs (AMD EPYC)."]}